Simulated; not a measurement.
{"formula": "MgRu2Si", "space_group": "Fm-3m", "property": "Bader charges", "method": {"name": "r²SCAN, with Bader's analysis of the density", "program": "our DFT code", "known_error": "In our tests on over 100 crystals, our DFT code's and VASP's mean charges of an element differed by 0.01 e in the median, and by about 0.3 e at most, in perchlorates, where our DFT code's match a calculation with all the electrons."}, "notes": ["A Bader charge is not an oxidation state: in a salt it's usually smaller, and in an alloy it also counts how the atoms share the space.", "Our own script averages the atoms' charges, and gives any maximum of the density on a bond between two like atoms of a non-metal or metalloid to those atoms.", "Electrons between the atoms, as in an electride, count as an atom's unless the density has a maximum there."], "caution": "The crystal's structure or ground state is in some doubt; see the notes after the results.", "structure": {"cell": {"a": 5.95}, "sites": [["Mg", "4a", 0, 0, 0], ["Ru", "8c", 0.25, 0.25, 0.25], ["Si", "4b", 0.5, 0.5, 0.5]], "relaxed_in": "r²SCAN", "starting_structure": "a calculated one from the Alexandria database"}, "values": {"mean_charges_e": {"Mg": 1.6, "Ru": -0.97, "Si": 0.34}, "mean_basin_volumes_Å3": {"Mg": 4.5, "Ru": 18.1, "Si": 12.0}}, "ground_state": {"method": "r²SCAN", "program": "our DFT code", "energy_above_hull_meV_per_atom": 70, "magnetic_order": "none"}, "notes_on_the_results": {"notes": ["The remaining notes are on the crystal's structure and ground state.", "Another structure of this formula, one from OQMD in space group Cmcm, lies 49 meV per atom below the crystal."]}, "run_times": {"this_property": ["Our DFT code, r²SCAN single point with Bader charges (4 atoms, 16×16×16 k-mesh): 12 s on 4 vCPUs (Intel Xeon)."]}}